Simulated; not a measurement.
{"formula": "LaPuBr5", "space_group": "P2_1/m", "property": "magnetic ground state among collinear orders", "method": {"name": "r²SCAN+rVV10", "program": "dft", "known_error": "On compounds of Ce, Yb and the actinides in our tests, it told rightly whether a magnet has a net moment or is an antiferromagnet in 29 of 41, and gave moments to 30 of 43 that have no magnetic order."}, "notes": ["The moments are spins alone, and a site's is that within a sphere whose radius is about 0.4 of its atom's shortest bond.", "The values with spin–orbit coupling rest on a further run, with no atom moved and the spins started along c. All the others leave it out. A small change in an actinide's spin doesn't show that the coupling matters little.", "A partly filled 5f shell has several states in r²SCAN, and a calculation can end in one that is up to 0.1 eV per atom above the lowest, with another gap and another ranking of the magnetic orders.", "The moments on plutonium are the spins alone, without the orbital moment, which opposes the spin and is usually as large or larger. The real moments on plutonium, and their order, may be quite different, or they may vanish. With five 5f electrons plutonium's real moment is about 1 μB at most, and with six it is zero, so a larger spin here doesn't mean a larger real moment.", "r²SCAN puts the filled 5f levels of plutonium too high and the empty ones too low, so the real gap may be much wider than r²SCAN's, as it was by 1.5 to 2 eV in our tests of three dioxides.", "The ground state's two gaps alone don't show whether spin–orbit coupling has inverted the bands."], "caution": "Some of these results are doubtful; see the notes after them.", "structure": {"cell": {"a": 7.845, "b": 4.207, "c": 13.465, "beta": 88.52}, "sites": [["La", "2e", 0.0748, 0.25, 0.1596], ["Pu", "2e", 0.5677, 0.25, 0.6548], ["Br", "2e", 0.1715, 0.25, 0.7738], ["Br", "2e", 0.1494, 0.25, 0.377], ["Br", "2e", 0.4528, 0.25, 0.1799], ["Br", "2e", 0.6586, 0.25, 0.4314], ["Br", "2e", 0.8053, 0.25, 0.9891]], "relaxed_in": "r²SCAN+rVV10", "starting_structure": "a calculated one from the Alexandria database"}, "values": {"magnetic_order": "ferromagnetic", "kind_of_order_is_decided_in_this_method": false, "net_moment_μB_per_formula_unit": 6.0, "magnetisation_T": 0.31, "site_moments_μB": {"La": 0.12, "Pu": 5.27}, "with_spin_orbit": {"sizes_of_spin_moments_μB": {"Pu": 5.08}, "net_spin_moment_μB_per_formula_unit": 5.86}, "without_it_on_the_same_k_points": {"sizes_of_spin_moments_μB": {"Pu": 5.27}, "net_spin_moment_μB_per_formula_unit": 6.0}}, "ground_state": {"method": "r²SCAN+rVV10", "program": "dft", "energy_above_hull_meV_per_atom": 21}, "notes_on_the_results": {"notes": ["By their coarse meshes of k-points, the list's energies can be several meV off.", "The crystal's strongest bonds, judged by their lengths, formed layers before its relaxation, and now form a three-dimensional network.", "The magnetic order is undecided, since the lowest states are too close to rank with confidence. One of them has opposed spins and no net moment, and the values are for another.", "This is the lowest state found from 16 collinear starts. The list's distances and energies, per Pu, are from rougher runs with fewer k-points, on the structure relaxed from parallel spins. With the full k-points, and relaxed only where that promised a gain, the best other state lies 0.2 meV per Pu higher. In the rougher runs, an opposed order at +3.1 meV per Pu has a gap in r²SCAN+rVV10 that is 0.05 eV wider than parallel spins'. The list leaves out further states, from +14.8 up."]}}